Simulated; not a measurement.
{"formula": "CsPbI2Br", "space_group": "Pnma", "property": "an insulator's quasiparticle gap, as photoemission measures it", "method": {"name": "G₀W₀, starting from the crystal as relaxed in r²SCAN+rVV10", "program": "dft", "settings": {"start": "PBE"}, "as_run": ["G₀W₀ from PBE, by the DFT code, on the structure that r²SCAN+rVV10 relaxed in the DFT code, with the screening's full dependence on frequency and without spin–orbit coupling or phonons."], "by_quantity": ["band gap, least direct gap: G₀W₀ from PBE"], "in_general": "One step of many-body perturbation theory corrects a starting functional's band edges for screened exchange and correlation. Excitons, phonons and spin–orbit coupling, which usually lower absorption edges, are left out. Started from r²SCAN it averaged 0.1 eV above 24 simple solids' measured gaps, and started from HSE06 0.3, scattering by 0.2. From r²SCAN, shallow filled d levels left gaps too narrow, by 1.4 eV in CuCl and 0.5 in ZnO, probably partly because our basis is incomplete. The DFT code calculates the quasiparticle levels. Our own scripts extrapolate them in plane waves and k-points, interpolate the corrections onto the crystal's denser bands, and for heavy atoms may estimate spin–orbit coupling from its effect in r²SCAN.", "caveats": ["One step of GW depends on its start. From PBE it usually leaves gaps too narrow, most with shallow filled d levels, or where it more than doubles PBE's gap.", "The real perovskite has I and Br mixed. This is an ordered model of it."]}, "notes": ["G₀W₀ from PBE, by the DFT code, on the structure that r²SCAN+rVV10 relaxed in the DFT code, with the screening's full dependence on frequency and without spin–orbit coupling or phonons."], "values": {"band_gap_by_G₀W₀_from_PBE_in_eV": 2.99, "least_direct_gap_by_G₀W₀_from_PBE_in_eV": 2.99, "excess_of_the_least_direct_gap_over_the_band_gap_by_G₀W₀_from_PBE_in_eV": 0}, "structure": {"cell": {"a": 8.96, "b": 11.59, "c": 8.555}, "sites": [["Cs", "4c", 0.0803, 0.25, 0.5038], ["Pb", "4a", 0, 0, 0], ["I", "8d", 0.2025, 0.5485, 0.6979], ["Br", "4c", 0.4802, 0.25, 0.5877]], "relaxed_in": "r²SCAN+rVV10", "starting_structure": "a guess, made by putting Br on a third of the I sites of the black orthorhombic CsPbI3 from the Crystallography Open Database"}, "notes_on_the_results": {"notes": ["Band gap by G₀W₀: 2.99 eV, direct, at Γ.", "In PBE, G₀W₀'s two edge states lie 1.82 eV apart. With bare exact exchange in place of PBE's exchange and correlation they would lie 6.8 eV apart, so screening takes back 3.8 eV. The quasiparticles' weights Z are 0.77 at the top and 0.78 at the bottom.", "Convergence: 8 k-points, with the screening and the empty bands cut off at 100 eV, give an unconverged 2.75 eV. Extrapolating the mesh, from 4 and 8 points, changes that by +0.03 eV. Extrapolating the basis, by runs with harder PAW files and cutoffs of up to 260 eV on a coarser mesh, and by a remainder that is fitted to higher cutoffs in small cells, changes it by +0.21 eV. The numerical error is about ±0.06 eV, mostly from the basis.", "Spin–orbit coupling narrows r²SCAN's gap by 1.06 eV."], "on_the_method": {"caveats": ["The numerical error is about ±0.06 eV, mostly from the basis."], "uncertainty_of_the_calculation": {"band gap": "0.06 eV"}}}, "run_times": {"this_calculation": ["G₀W₀@PBE quasiparticle energies with their ground state, 2 runs (20 atoms): 2.4 min (1 k-point, 2,334 bands, 105 eV screening cutoff) and 9.8 min (4 k-points, 2,145 bands, 100 eV screening cutoff) on 16 vCPUs (AMD EPYC).", "G₀W₀@PBE quasiparticle energies with their ground state, 3 runs (20 atoms): from 5.8 min (1 k-point, 4,440 bands, 165 eV screening cutoff) to 38 min (1 k-point, 8,621 bands, 260 eV screening cutoff) on 60 vCPUs, summing to 53 min.", "G₀W₀@PBE quasiparticle energies with their ground state (20 atoms, 1 k-point, 2,145 bands, 100 eV screening cutoff): 14 min on 4 vCPUs (AMD EPYC).", "r²SCAN+rVV10 single point with band energies (20 atoms, 18 k-points, bands at 1 k-point): 17 s on 4 vCPUs (AMD EPYC).", "r²SCAN single point (20 atoms, 18 k-points): 21 s on 4 vCPUs (AMD EPYC).", "r²SCAN single point (20 atoms, 54 k-points): 10 s on 16 vCPUs (AMD EPYC).", "r²SCAN single point with band energies (20 atoms, 18 k-points, bands at 47 k-points): 16 s on 16 vCPUs (AMD EPYC).", "r²SCAN single point with band energies (20 atoms, 18 k-points, bands at 4 k-points): 18 s on 4 vCPUs (AMD EPYC).", "r²SCAN+SOC single point with band energies (20 atoms, 18 k-points, with a search for the band edges over many further k-points): 36 s on 16 vCPUs (AMD EPYC).", "Together these used 58 vCPU-hours."]}}